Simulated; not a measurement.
{"formula": "La2Te2S", "space_group": "Cmc2_1", "property": "effective masses", "method": {"name": "r²SCAN+rVV10 without spin–orbit coupling or phonons, as the bare bands' conductivity masses, averaged over each edge's carriers at 300 K", "program": "The DFT code and BoltzTraP2 26.3.1", "known_error": "In our tests against HSE06 with spin–orbit coupling, r²SCAN's mean masses were 8% off for the electrons of 12 semiconductors and 13% off for the holes of nine, which were mostly too light."}, "notes": ["A carrier's mass is the harmonic mean over directions.", "The distance to the next band is the least at one k-point, among the states within 0.1 eV of the edge.", "Spin–orbit coupling on its heavy atoms can change the masses markedly.", "Coordinates of k are in the reciprocal axes of the conventional cell.", "The remaining notes are on the crystal's structure and ground state.", "The gap in r²SCAN+rVV10 is typically 20 to 30% too narrow, by our tests.", "With spin–orbit coupling a gap in r²SCAN+rVV10 is usually too narrow, so it needn't be nearer the real one than the gap without."], "values": {"electron_mass_mₑ": 0.62, "electron_masses_by_direction_mₑ": {"along a": 0.36, "along c": 0.87, "along b": 1.0}, "electron_density_of_states_mass_mₑ": 0.67, "effective_density_of_conduction_states_at_300_K_per_cm3": 1.4e+19, "conduction_bottom_at": "zone-boundary point k = (0, 1, 0)", "distance_to_the_next_conduction_band_eV": 0.59, "hole_mass_mₑ": 2.0, "hole_masses_by_direction_mₑ": {"along c": 1.4, "along a": 1.5, "along b": 9.7}, "hole_density_of_states_mass_mₑ": 3.3, "effective_density_of_valence_states_at_300_K_per_cm3": 1.5e+20, "valence_top_at": "zone-boundary point k = (0, 1, 0)", "distance_to_the_next_valence_band_eV": 0.0}, "structure": {"cell": {"a": 4.541, "b": 17.77, "c": 8.223}, "sites": [["La", "4a", 0, 0.0514, 0], ["La", "4a", 0, 0.3228, 0.0772], ["Te", "4a", 0, 0.3023, 0.4709], ["Te", "4a", 0, 0.4501, 0.8037], ["S", "4a", 0, 0.0955, 0.6607]], "relaxed_in": "r²SCAN+rVV10", "starting_structure": "a calculated one from the Alexandria database"}, "ground_state": {"method": "r²SCAN+rVV10", "program": "dft", "energy_above_hull_meV_per_atom": 41, "magnetic_order": "none"}, "run_times": {"this_property": ["r²SCAN+rVV10 single point with band energies, 6 runs (10 atoms, 36 k-points): from 11 s (bands at 40 k-points) to 55 s (bands at 196 k-points) on 16 vCPUs, summing to 3.1 min.", "r²SCAN+rVV10 single point with band energies (10 atoms, 36 k-points, bands at 1 k-point): 14 s on 4 vCPUs (AMD EPYC).", "BoltzTraP2, band interpolation and Boltzmann transport (10 atoms, 6 bands, 690 irreducible k-points): 14 s on 4 vCPUs (Intel Xeon).", "Together these used 51 vCPU-minutes."]}}